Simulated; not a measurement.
{"series": "Exchange of H in AlH3 with a co-reactant, in the gas", "what_changes": "the co-reactant", "about": "These values are gathered from the members' own records, and the series may have further members that aren't given here. A pair of members is compared in the methods that have both. The methods disagree on it if two put it in opposite orders, each by more than any stated margin, and it's otherwise too close to tell if one is within that margin. Signs are counted likewise. A percentage is null where the mean size is within the margin. Agreement between methods doesn't show that they're right.", "quantities": [{"quantity": "the reaction's enthalpy at 298 K, in kJ/mol", "methods_and_checks": ["Single points, in Gaussian bases, on PBE0-D3(BJ) structures, with shared vibrational and spin–orbit terms. CCSD(T) is in a triple-zeta basis, with MP2's correction to quadruple zeta. A member may never have been made. The check that follows covers only the members that are marked as within it. On 30 measured exchange enthalpies (nearly all the mean, per ligand, of replacing all of a centre's halides, methyls or hydrides with HF or water), ωB97M-V is off by a mean of 5 kJ/mol (11%), and passes the marks that were set beforehand."], "members": [{"member": "HF, which leaves F on the centre and gives H–H", "note": "It's within the check.", "ωB97M-V": -174.4, "PBE0-D3(BJ)": -166.0, "r²SCAN-D4": -182.0, "ωB97M(2)": -173.6, "CCSD(T)": -177.4}, {"member": "NH3, which leaves NH2 on the centre and gives H–H", "ωB97M-V": -89.6, "PBE0-D3(BJ)": -85.0, "r²SCAN-D4": -95.9, "ωB97M(2)": -89.0, "CCSD(T)": -91.6}, {"member": "H2O, which leaves OH on the centre and gives H–H", "ωB97M-V": -128.1, "PBE0-D3(BJ)": -121.1, "r²SCAN-D4": -135.5, "ωB97M(2)": -127.7, "CCSD(T)": -130.4}, {"member": "H2S, which leaves SH on the centre and gives H–H", "ωB97M-V": -103.0, "PBE0-D3(BJ)": -106.1, "r²SCAN-D4": -112.8, "ωB97M(2)": -102.9, "CCSD(T)": -105.2}], "agreement": {"margin": 4.0, "all methods": {"on_each_member's_sign": {"agree": 4, "disagree": 0}, "on_each_pair's_order": {"agree": 6, "disagree": 0}}, "PBE0-D3(BJ) against ωB97M-V": {"on_each_member's_sign": {"agree": 4, "disagree": 0}, "on_each_pair's_order": {"agree": 6, "disagree": 0}, "mean_difference": 4.23, "mean_absolute_difference_as_percent_of_the_mean_size": 4.7, "mean_absolute_difference_in_changes_between_members_as_percent_of_their_mean_size": 13.2}, "r²SCAN-D4 against ωB97M-V": {"on_each_member's_sign": {"agree": 4, "disagree": 0}, "on_each_pair's_order": {"agree": 6, "disagree": 0}, "mean_difference": -7.78, "mean_absolute_difference_as_percent_of_the_mean_size": 6.3, "mean_absolute_difference_in_changes_between_members_as_percent_of_their_mean_size": 3.8}, "ωB97M(2) against ωB97M-V": {"on_each_member's_sign": {"agree": 4, "disagree": 0}, "on_each_pair's_order": {"agree": 6, "disagree": 0}, "mean_difference": 0.475, "mean_absolute_difference_as_percent_of_the_mean_size": 0.4, "mean_absolute_difference_in_changes_between_members_as_percent_of_their_mean_size": 0.8}, "CCSD(T) against ωB97M-V": {"on_each_member's_sign": {"agree": 4, "disagree": 0}, "on_each_pair's_order": {"agree": 6, "disagree": 0}, "mean_difference": -2.38, "mean_absolute_difference_as_percent_of_the_mean_size": 1.9, "mean_absolute_difference_in_changes_between_members_as_percent_of_their_mean_size": 1.1}}}, {"quantity": "the saddle point's enthalpy over the separate reactants at 298 K, in kJ/mol", "methods_and_checks": ["Single points, in Gaussian bases, on PBE0-D3(BJ) structures, with shared vibrational and spin–orbit terms. CCSD(T) is in a triple-zeta basis, with MP2's correction to quadruple zeta. A member may never have been made. The check that follows covers only the members that are marked as within it. A check on 9 measured activation energies (of β-hydride elimination from alkyls of B, Al and Ga, and of the decay of SiH4, Si2H6 and GeH4) missed its marks, as only 5 gave a saddle in PBE0. With ωB97M-V added for such saddles, 9 of the same cases give one, and ωB97M-V is off by a mean of 10 kJ/mol (6.3%), and most on Si2H6, whose saddle lies under its products. Its changes between like molecules are 83% off, and too few are clear for a verdict. Any complex of the two reactants isn't calculated here. Where a Lewis acid meets a base such as NH3 or H2O, the barrier from their complex can be higher by 100 kJ/mol or more."], "members": [{"member": "HF, which leaves F on the centre and gives H–H", "note": "The saddle lies below the separate reactants, which first bind to each other.", "ωB97M-V": -35.5, "PBE0-D3(BJ)": -40.8, "r²SCAN-D4": -51.7, "ωB97M(2)": -31.5, "CCSD(T)": -30.3}, {"member": "NH3, which leaves NH2 on the centre and gives H–H", "ωB97M-V": 3.8, "PBE0-D3(BJ)": -10.7, "r²SCAN-D4": -20.4, "ωB97M(2)": 7.2, "CCSD(T)": 6.0}, {"member": "H2O, which leaves OH on the centre and gives H–H", "note": "The saddle lies below the separate reactants, which first bind to each other.", "ωB97M-V": -22.5, "PBE0-D3(BJ)": -32.6, "r²SCAN-D4": -45.4, "ωB97M(2)": -19.0, "CCSD(T)": -19.3}, {"member": "H2S, which leaves SH on the centre and gives H–H", "ωB97M-V": 3.4, "PBE0-D3(BJ)": -20.8, "r²SCAN-D4": -28.1, "ωB97M(2)": 7.5, "CCSD(T)": 5.8}], "agreement": {"margin": 4.0, "all methods": {"on_each_member's_sign": {"agree": 2, "disagree": 2}, "on_each_pair's_order": {"agree": 5, "disagree": 0, "too_close_to_tell": 1}}, "PBE0-D3(BJ) against ωB97M-V": {"on_each_member's_sign": {"agree": 2, "disagree": 0, "too_close_to_tell": 2}, "on_each_pair's_order": {"agree": 5, "disagree": 0, "too_close_to_tell": 1}, "mean_difference": -13.5, "mean_absolute_difference_as_percent_of_the_mean_size": 83.0, "mean_absolute_difference_in_changes_between_members_as_percent_of_their_mean_size": 42.5}, "r²SCAN-D4 against ωB97M-V": {"on_each_member's_sign": {"agree": 2, "disagree": 0, "too_close_to_tell": 2}, "on_each_pair's_order": {"agree": 5, "disagree": 0, "too_close_to_tell": 1}, "mean_difference": -23.7, "mean_absolute_difference_as_percent_of_the_mean_size": 145.4, "mean_absolute_difference_in_changes_between_members_as_percent_of_their_mean_size": 32.8}, "ωB97M(2) against ωB97M-V": {"on_each_member's_sign": {"agree": 2, "disagree": 0, "too_close_to_tell": 2}, "on_each_pair's_order": {"agree": 5, "disagree": 0, "too_close_to_tell": 1}, "mean_difference": 3.75, "mean_absolute_difference_as_percent_of_the_mean_size": 23.0, "mean_absolute_difference_in_changes_between_members_as_percent_of_their_mean_size": 1.8}, "CCSD(T) against ωB97M-V": {"on_each_member's_sign": {"agree": 2, "disagree": 0, "too_close_to_tell": 2}, "on_each_pair's_order": {"agree": 5, "disagree": 0, "too_close_to_tell": 1}, "mean_difference": 3.25, "mean_absolute_difference_as_percent_of_the_mean_size": 19.9, "mean_absolute_difference_in_changes_between_members_as_percent_of_their_mean_size": 6.8}}}]}